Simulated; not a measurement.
{"formula": "CuI", "space_group": "F-43m", "property": "the optical frequencies, with the atoms that move in each", "method": {"name": "lattice dynamics at Γ, starting from the crystal as relaxed in LAK", "program": "VASP 6.6.1", "run_in": "LAK", "as_run": ["VASP calculated the vibrations at Γ from displacements in LAK, for the relaxed crystal."], "in_general": "The harmonic frequencies at the zone centre of the primitive cell are calculated in the ground state's own method and magnetic order, for a metal or an insulator. They leave out the longitudinal shift, anharmonicity and the rest of the zone, so they can't show that a crystal is stable. Against 15 or more crystals' measurements, r²SCAN's and HSE06's highest frequency was typically 2 or 3% off, more if soft. Our DFT code gives the force constants, or VASP the forces on displaced atoms, from which our own scripts take them. The scripts impose the crystal's symmetry and the acoustic sum rule, and find the modes."}, "notes": ["VASP calculated the vibrations at Γ from displacements in LAK, for the relaxed crystal."], "structure": {"cell": {"a": 6.165}, "sites": [["Cu", "4a", 0, 0, 0], ["I", "4c", 0.25, 0.25, 0.25]], "relaxed_in": "LAK", "starting_structure": "a measured one from the Crystallography Open Database"}, "values": {"lowest_optical_vibration_at_Γ_in_cm⁻¹": 108, "highest_vibration_at_Γ_without_the_longitudinal_shift_in_cm⁻¹": 108}, "notes_on_the_results": {"notes": ["Optical vibrations at Γ in cm⁻¹: 108 (×3). Its kinetic energy is 67% Cu and 33% I. In a polar crystal these are the transverse frequencies.", "Each element's frequency in cm⁻¹, if one of its atoms moved in every primitive cell, all in step, with the other atoms held, as a root mean square over sites and directions: Cu 88 and I 62. The root mean square of all the frequencies at Γ, with the three acoustic ones as zero, is 76 cm⁻¹."]}, "run_times": {"this_calculation": ["VASP, LAK forces in one displaced cell for Γ phonons, 4 runs (2 atoms, 6×6×6 k-mesh): 32 to 39 s each on 16 vCPUs (AMD EPYC), summing to 2.4 min."]}}